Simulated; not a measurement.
{"formula": "Y2S3", "space_group": "C2/c", "property": "refractive index and optical absorption", "method": {"name": "r²SCAN+rVV10 by independent particles, moved to HSE06's gap, without excitons, local fields, phonons or spin–orbit coupling", "program": "dft", "known_error": "In our tests on 54 crystals with direct gaps over 1.2 eV, it missed the refractive index measured below the gap by 3% on average, while Abbe numbers were about a quarter too high, and absorption near the edge was often only half the measured."}, "notes": ["The onsets share the error of HSE06's gap. In our tests on 150 semiconductors to which it gave 1 to 4 eV, HSE06 missed the measured gap by 0.3 eV on average, and was up to about 1 eV too narrow in ionic ones.", "Coordinates of k are in the reciprocal axes of the conventional cell.", "The remaining notes are on the crystal's structure and ground state.", "The gap in r²SCAN+rVV10 is typically 20 to 30% too narrow, by our tests."], "caution": "The crystal's structure or ground state is in some doubt; see the notes after the results.", "values": {"refractive_index_at_long_wavelengths": 2.37, "electronic_permittivity": 5.62, "refractive_index_at_589_nm": 2.52, "refractive_index_at_589_nm_by_polarisation": {"along b": 2.5, "along a": 2.52, "perpendicular to the ab plane": 2.55}, "birefringence_at_long_wavelengths": 0.04, "birefringence_at_589_nm": 0.051, "abbe_number": null, "onset_of_direct_absorption_at_1_per_μm_eV": 2.95, "onset_above_band_gap_eV": 0.28, "onset_of_direct_absorption_at_10_per_μm_eV": 3.52, "direct_absorption_at_589_nm_per_μm": 0, "efficiency_of_an_ideal_solar_cell_0.5_μm_thick_by_direct_absorption_percent": 4.8}, "measured": ["Measured on Y2S3 (P21/m): refractive index 2.61 (at 589 nm).", "Measured on Y2S3 (P21/m): refractive index 2.61 (at 589 nm, only one index listed)."], "structure": {"cell": {"a": 6.93, "b": 11.56, "c": 6.764, "beta": 109.7}, "sites": [["Y", "4e", 0, 0.2386, 0.25], ["Y", "4e", 0, 0.5872, 0.25], ["S", "4c", 0.25, 0.25, 0], ["S", "8f", 0.2258, 0.4106, 0.4964]], "relaxed_in": "r²SCAN+rVV10", "starting_structure": "a calculated one from the Alexandria database"}, "ground_state": {"method": "r²SCAN+rVV10", "program": "dft", "energy_above_hull_meV_per_atom": 45, "magnetic_order": "none"}, "notes_on_the_results": {"notes": ["Every transition is moved up by 0.58 eV, which makes the least direct gap 2.71 eV, as in HSE06. The band gap in HSE06 is 2.67 eV, and without phonons nothing is absorbed between the two.", "The transition across r²SCAN+rVV10's least direct gap, at the zone-boundary point k = (0, 1, 0), is weak: its Kane energy 2|p|²/m is 0.01 eV, as a mean over polarisations. The first transition at that point whose mean Kane energy is 1 eV or more lies 0.71 eV higher.", "Some polarisation reaches 1 per μm at 2.83 eV, and at 3.27 eV all of them do, a spread of 0.44 eV. The first polarisation lies at 27° from a and the last along b, 90° apart.", "Up to 10 eV, the mean ε₂, smoothed by 0.1 eV, has peaks of 7.1 at 4.1 eV and 6.4 at 7.2 eV.", "The mean index rises by 0.1414 from 656 to 486 nm, for an Abbe number of 10.8, which doesn't count, since the crystal absorbs at or near those wavelengths.", "Sunlight (AM1.5G) offers 4.3 mA/cm² above the band gap of 2.67 eV, of which a film 500 nm thick on a mirror, with no reflection at its front, absorbs 2.2. With only the radiative loss of a perfect absorber with that gap, a film's efficiency would be 4.8%.", "The remaining notes are on the crystal's structure and ground state.", "The crystal lies 45 meV per atom above another structure of this formula, one from the Materials Project in space group Pnma.", "Another structure of this formula, a measured one (COD 4030479) in space group P2_1/m, lies 35 meV per atom below the crystal."]}, "run_times": {"this_property": ["HSE06 single point with band energies (10 atoms, 36 k-points, bands at 4 k-points): 27 s on 16 vCPUs (Intel Xeon).", "r²SCAN+rVV10 single point with independent-particle optics (10 atoms, 64 k-points, 107 bands, k·p interpolation between the k-points): 92 s on 4 vCPUs (Intel Xeon).", "r²SCAN+rVV10 single point with independent-particle optics (10 atoms, 64 k-points, 1 k-point for the optics, 39 empty bands): 39 s on 4 vCPUs (Intel Xeon).", "Together these used 16 vCPU-minutes."]}}